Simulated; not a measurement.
{"formula": "MgHfN2", "space_group": "I4_1/amd", "property": "Seebeck coefficient against doping and temperature", "of": {"carriers": "holes"}, "method": {"name": "Boltzmann equation at a constant relaxation time, on HSE06's bands with spin–orbit coupling, as our own script fitted them to its levels and r²SCAN's", "program": "The DFT code and BoltzTraP2 26.3.1"}, "notes": ["BoltzTraP2 interpolated the bands from 111 k-points that symmetry leaves distinct, and misses further points near the edges by about 1 meV.", "Each mass is that of one parabolic band with as many holes and the same conductivity or Seebeck coefficient.", "The values without an axis are for grains of all orientations side by side.", "While one sign of carrier conducts, the coefficient depends on how the relaxation time changes with energy, and not on its length. The second set of values has scattering in proportion to the density of states, which in doped crystals missed measurements by more, nearly always falling short, and sometimes had the wrong sign.", "Doping only moves the Fermi level in the static crystal's bands, which is crude at 10²¹ per cm³. Phonon drag and polarons are left out, and whether the crystal can be so doped or so heated isn't calculated.", "The remaining notes are on the crystal's structure and ground state.", "The gap in r²SCAN is typically 20 to 30% too narrow, by our tests."], "caution": "Some of these results are doubtful; see the notes after them.", "values": {"net_doping_per_cm3": [1e+18, 1e+19, 1e+20, 1e+21], "seebeck_coefficient_microvolt_per_K": {"300 K": [473, 279, 113, 44], "600 K": [577, 380, 198, 85], "900 K": [649, 452, 263, 124]}, "seebeck_coefficient_with_scattering_by_density_of_states_microvolt_per_K": {"300 K": [402, 215, 68, 15], "600 K": [505, 309, 130, 30], "900 K": [565, 368, 180, 49]}, "seebeck_coefficient_by_axis_microvolt_per_K": {"a": {"300 K": [468, 275, 112, 46], "600 K": [577, 380, 199, 89], "900 K": [652, 455, 267, 128]}, "c": {"300 K": [484, 288, 114, 39], "600 K": [577, 380, 194, 77], "900 K": [643, 445, 255, 113]}}, "conductivity_over_relaxation_time_1e18_per_ohm_m_s": {"300 K": [0.05, 0.49, 4.5, 34], "600 K": [0.043, 0.43, 4.1, 33], "900 K": [0.039, 0.39, 3.8, 33]}, "conductivity_over_relaxation_time_by_axis_1e18_per_ohm_m_s": {"a": {"300 K": [0.052, 0.51, 4.5, 36], "600 K": [0.044, 0.44, 4.2, 35], "900 K": [0.04, 0.4, 3.9, 35]}, "c": {"300 K": [0.045, 0.46, 4.4, 30], "600 K": [0.041, 0.41, 3.9, 29], "900 K": [0.037, 0.37, 3.5, 28]}}, "undoped_seebeck_coefficient_microvolt_per_K": {"900 K": -435}, "undoped_seebeck_coefficient_with_scattering_by_density_of_states_microvolt_per_K": {"900 K": -878}, "undoped_seebeck_coefficient_by_axis_microvolt_per_K": {"a": {"900 K": -568}, "c": {"900 K": 366}}, "undoped_conductivity_over_relaxation_time_1e18_per_ohm_m_s": {"900 K": 0.00012}, "undoped_conductivity_over_relaxation_time_by_axis_1e18_per_ohm_m_s": {"a": {"900 K": 0.00016}, "c": {"900 K": 5.3e-05}}, "undoped_carriers_of_each_sign_per_cm3": {"900 K": 920000000000000.0}, "fermi_level_below_the_valence_band_top_eV": {"300 K": [-0.07, -0.01, 0.08, 0.31], "600 K": [-0.21, -0.09, 0.05, 0.3], "900 K": [-0.38, -0.2, 0.0, 0.27]}, "conductivity_mass_in_electron_masses": {"300 K": [0.57, 0.57, 0.63, 0.83], "600 K": [0.65, 0.65, 0.69, 0.84], "900 K": [0.72, 0.72, 0.75, 0.87]}, "seebeck_mass_in_electron_masses": {"300 K": [0.85, 0.86, 0.9, 1.5], "600 K": [0.96, 0.96, 1.0, 1.5], "900 K": [1.1, 1.1, 1.2, 1.6]}, "highest_power_factor_over_relaxation_time_1e10_W_per_m_K2_s": {"300 K": 6.5, "600 K": 24, "900 K": 50}, "doping_at_that_power_factor_per_cm3": {"300 K": 1e+21, "600 K": 1e+21, "900 K": 1e+21}, "seebeck_coefficient_at_that_power_factor_microvolt_per_K": {"300 K": 44, "600 K": 85, "900 K": 124}, "with_a_coefficient_of_at_least_100_microvolt_per_K": {"highest_power_factor_over_relaxation_time_1e10_W_per_m_K2_s": {"300 K": 5.8, "600 K": 22}, "doping_at_that_power_factor_per_cm3": {"300 K": 7e+19, "600 K": 6e+20}, "seebeck_coefficient_at_that_power_factor_microvolt_per_K": {"300 K": 134, "600 K": 101}}, "gap_of_these_bands_eV": 1.72}, "structure": {"origin_choice": 2, "cell": {"a": 4.418, "c": 9.142}, "sites": [["Mg", "4a", 0, 0.75, 0.125], ["Hf", "4b", 0, 0.25, 0.375], ["N", "8e", 0, 0.25, 0.1353]], "relaxed_in": "r²SCAN", "starting_structure": "a calculated one from the Open Quantum Materials Database"}, "ground_state": {"method": "r²SCAN", "program": "dft", "energy_above_hull_meV_per_atom": 0, "magnetic_order": "none"}, "notes_on_the_results": {"notes": ["The bands are r²SCAN's, corrected by a fit to HSE06's own levels at 42 k-points. Near the edges the fit misses a point that is left out of it by about 4 meV, on average.", "The bands have a gap of 1.72 eV, against a gap of 1.13 eV in r²SCAN with spin–orbit coupling.", "Within 0.3 eV of their top, the valence bands have maxima at Γ (one valley), at Γ (one valley, 0.01 eV lower) and at Γ (one valley, 0.21 eV lower).", "The undoped values hang on the gap, and the coefficient above all on the assumption that electrons and holes have the same relaxation time. At 900 K they hold only for a perfect crystal, since a real one's defects can outnumber so few carriers. At 900 K the coefficient can be tens of μV/K off, since the sums count no state over 18 kT from the Fermi level. At 300 and 600 K the gap is too wide for the sums to give them.", "The highest power factor is sought among the dopings of 10¹⁷ to 10²¹ per cm³ that give the coefficient the carriers' own sign, and leave the Fermi level within 0.5 eV of the gap. At 300, 600 and 900 K it is still rising at one of those limits. At 300 and 600 K its coefficient is under 100 μV/K in size, so the carriers' own conduction of heat would leave a poor thermoelectric."], "on_the_method": {"known_error": "In our only tests with gaps over 1 eV in r²SCAN, on three oxides and TiCoSb, whose gaps reach 2.2 eV, it fell short of all 14 measured coefficients, typically by a third."}}, "run_times": {"this_property": ["r²SCAN+SOC single point with band energies, 3 runs (8 atoms, 5×5×5 k-mesh): from 7 s (bands at 39 k-points) to 8 s (bands at 51 k-points) on 16 vCPUs (AMD EPYC), summing to 23 s.", "r²SCAN+SOC single point with band energies (8 atoms, 5×5×5 k-mesh, bands at 12 k-points): 13 s on 4 vCPUs (AMD EPYC).", "Gaussian-process model of a hybrid's correction to the bands, 3 runs: 1 s each on 4 vCPUs (AMD EPYC), summing to 3 s.", "HSE06+SOC single point with band energies, 2 runs (8 atoms, 75 k-points, light settings): 57 s (bands at 12 k-points) and 70 s (bands at 18 k-points) on 16 vCPUs (AMD EPYC).", "BoltzTraP2, band interpolation and Boltzmann transport (8 atoms, 6 bands, 111 irreducible k-points): 4 s on 4 vCPUs (AMD EPYC).", "BoltzTraP2, band interpolation and search for valleys (8 atoms, 6 bands, 111 irreducible k-points): 3 s on 4 vCPUs (AMD EPYC).", "Together these used 42 vCPU-minutes."]}}